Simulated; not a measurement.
{"film": "amorphous In–Ga–Zn oxide (In:Ga:Zn = 1:1:2)", "defect": "an oxygen vacancy", "method": "Plane-wave PAW DFT in VASP 6.6.1, with the potentials In_d, Ga_d_GW, Zn, O and H, at 450 eV, in a periodic amorphous cell of about 72 metal atoms, made self-consistent at the one k-point (¼, ¼, ¼). Each run begins with a rough one in PBEsol, which in a charged cell gives a BRMIX warning, as it starts from neutral atoms. Every run is a single point at a structure that r²SCAN relaxed in our DFT code, in a cell that a learned potential had quenched. A defect's structure is a minimum from a search about one site. It needn't be the lowest there, nor its charge the stable one. The cell has one defect for about 100 O, and a uniform background cancels any charge. Its O are matched to the perfect film's by the least movement, which also names any vacant site, and a distance from the defect is from the nearest of that site and its H. r²SCAN and LAK are meta-GGAs, and HSE06 is a screened hybrid. A shift is a core electron's binding energy, as XPS sees it, less its element's mean in the perfect cell. An initial-state shift has no hole, and is that of the depth of r²SCAN's 1s level, for the metals too. A shift with the hole comes from the cost in total energy of taking an electron from one atom's O 1s, In 3d, Ga 2p or Zn 2p shell and out of the cell, while the valence electrons relax, without spin, and the atoms and the other core electrons are held. That cost less the 1s level's depth is set against its mean over eight O, or two atoms of that metal, drawn at random from the perfect cell, and the difference is added to the initial-state shift. A defect's cell is aligned with the perfect one on the levels of the half of the atoms that lie furthest from the defect. The atoms described are any hydroxyl's O, the nearest metal to any H on metal and, where electrons are trapped, the nearby metal or pair of metals whose spheres gain most s electrons in r²SCAN. Beside an H, those must also match the metals that hold the electrons in our DFT code. If that leaves no O or no metal, the most changed one is added, which is that within 4 Å whose 1s level the defect moves most, up or down. In, Ga and Zn count as bonded to O within 2.65, 2.35 and 2.5 Å, and to H within 2.45, 2.2 and 2.25, and H to O within 1.3.", "film's_making": "The film is modelled by 8 cubic, periodic and stoichiometric cells of 162 atoms, with no surface and no hydrogen of their own. A learned potential cooled each from a melt, at 30 K/ps from 1,900 to 700 K, at no pressure. Most compositions were cooled more slowly, but those like this one then tend to crystallise. r²SCAN relaxed the cells to zero pressure, though a cube keeps a shear stress of about 1 GPa, and aged them: it put a vacancy (neutral, and +2) or a proton at each O, or a hydride beside each metal atom, relaxed, undid that and relaxed again, and kept any form that was over 0.04 eV lower with no O–O or metal–metal bond. A wider search can still find lower ones. A sputtered or ALD film isn't made so, and its structure may differ.", "known_errors": "An initial-state shift can have the wrong sign beside a defect: in our first 450 or so defects, r²SCAN's hole added 0.4 to 1.0 eV at a hydroxyl, and took 0.3 to 1.0 eV from a metal with trapped electrons, 0.2 ± 0.1 from a hydride's metal and 0.1 ± 0.2 from an O beside a vacancy. Beside a charged defect that was alone, with no free carriers, the shifts would be roughly 0.2 eV higher for each positive charge and lower for each negative one, which can be 100% of them, and that isn't added. The few drawn atoms leave the zero of the shifts with a hole unsure by about 0.04 eV, or 8% of a shift of 0.5 eV. In five defects' cells, a cutoff of 600 eV or four k-points moved r²SCAN's shifts by at most 0.01 eV, or 2% of their mean size. Between gases, such shifts were within about 5% of those of PySCF with all electrons, though each metal had only two or three gases. No larger cell was tried, and no second code has repeated a film.", "lab_check": "Against hydroxyls' measured O 1s shifts in eight crystalline hydroxides and oxyhydroxides, r²SCAN's were 14% (0.16 eV) off on average, mostly too small, which passes our bar of 25%. LAK's and HSE06's were 12% off. In amorphous InGaZnO₄, ZnGa₂O₄ and ZnAl₂O₄, seven separations of O 1s from a metal's line, less the same in that metal's own oxide, were 92% (0.23 eV) off in r²SCAN, which misses that bar, though the sources themselves scatter by 0.1 to 0.3 eV. The shifts of metal–metal bonds in GaSe and InSe had the right sign and were 33% too small, but are too few for a test. No shift at a vacancy or a hydride was checked.", "series": "XPS shifts: oxygen vacancies in amorphous In–Ga–Zn oxide (In:Ga:Zn = 1:1:2)", "cell": {"name": "cell 5, site 81", "atoms_with_no_defect": "In18 Ga18 Zn36 O90", "side_Å": 12.83, "film's_density_g/cm³": 5.67}, "charge": "0", "metals_about_the_vacant_site_in_the_perfect_film": "InGaZn2", "atoms_within_4_Å_of_the_defect_or_described_below,_by_their_numbers_in_this_cell,_xyz_in_Å": "the vacant site: 0.00 0.00 0.00; Zn 38: -0.52 -1.62 -0.51; In 10: 1.50 0.34 -1.04; Zn 65: -1.63 0.59 -0.83; O 153: 1.08 2.20 0.25; Ga 18: 0.41 1.59 1.86; O 91: 0.67 0.01 2.81; O 93: -1.05 -2.35 1.42; O 85: -1.23 2.29 1.44; O 137: -1.08 2.38 -1.68; O 159: -3.20 0.55 0.26; O 72: 0.57 -2.78 -1.62; O 84: 1.12 0.75 -3.06; Zn 70: -1.16 -1.19 2.94; O 150: 1.76 -2.76 1.28; Zn 56: 2.23 -1.30 2.40; O 156: -2.22 -2.53 -1.06; O 77: 3.08 -1.14 -1.33; Zn 42: 2.31 -2.69 -0.56; O 143: -2.39 0.20 -2.73; In 6: -0.62 3.68 -0.08; O 73: 3.38 1.48 -1.05; Ga 28: 0.14 2.30 -3.09", "atoms": [{"line": "O 1s of atom 91", "is": "the most changed O within 4 Å", "neighbours_(and_how_many_O_each_metal_has)": "Ga at 1.86 Å (4 O), Zn at 2.07 Å (4 O), Zn at 2.19 Å (4 O), In at 2.20 Å (5 O)", "from_the_defect_Å": 2.89, "in_the_perfect_film": "Ga at 1.89 Å (5 O), Zn at 2.05 Å (4 O), Zn at 2.15 Å (4 O), In at 2.16 Å (5 O)", "moved_from_there_Å": 0.09, "initial-state_shift_in_r²SCAN_eV": 0.96, "of_which_the_change_from_the_perfect_film_eV": 0.23, "shift_with_the_hole_eV": {"r²SCAN": 0.77, "LAK": 0.81, "HSE06": 0.81}}, {"line": "In 3d of atom 10", "is": "a metal with a share of the trapped electrons", "neighbours": "O at 2.10, 2.19, 2.20 and 2.30 Å; nearest metal Zn at 2.87 Å", "from_the_defect_Å": 1.86, "in_the_perfect_film": "O at 2.07, 2.10, 2.12, 2.14 and 2.27 Å; nearest metal Zn at 3.08 Å", "moved_from_there_Å": 0.33, "s_electrons_gained_in_r²SCAN": 0.07, "initial-state_shift_in_r²SCAN_eV": 0.55, "of_which_the_change_from_the_perfect_film_eV": 0.26, "shift_with_the_hole_eV": {"r²SCAN": -0.05, "LAK": -0.03, "HSE06": -0.06}}, {"line": "Zn 2p of atom 38", "is": "a metal with a share of the trapped electrons", "neighbours": "O at 1.95, 2.00 and 2.13 Å; nearest metal Zn at 2.49 Å", "from_the_defect_Å": 1.78, "in_the_perfect_film": "O at 1.93, 1.94, 1.97 and 2.05 Å; nearest metal Zn at 2.83 Å", "moved_from_there_Å": 0.27, "s_electrons_gained_in_r²SCAN": 0.05, "initial-state_shift_in_r²SCAN_eV": 0.95, "of_which_the_change_from_the_perfect_film_eV": 0.87, "shift_with_the_hole_eV": {"r²SCAN": 0.1, "LAK": 0.04, "HSE06": 0.06}}], "other_atoms_within_4_Å": {"columns": "the atom (and its neighbours), its distance from the defect in Å, its initial-state shift in r²SCAN, and the change in that from the perfect film, in eV", "rows": ["Zn 65 (3 O, was 4 O) 1.92 0.85 0.66", "O 153 (In2GaZn) 2.46 0.34 0.20", "Ga 18 (4 O, was 5 O) 2.48 0.52 0.10", "O 93 (GaZn3) 2.94 0.45 0.05", "O 85 (In2GaZn) 2.97 -0.06 0.09", "O 137 (In2GaZn) 3.11 0.54 0.10", "O 159 (InZn2) 3.25 -0.68 0.07", "O 72 (Zn4) 3.27 -0.43 -0.05", "O 84 (InGaZn) 3.34 0.03 -0.12", "Zn 70 (4 O) 3.38 0.27 0.13", "O 150 (GaZn2) 3.51 -0.26 -0.02", "Zn 56 (4 O) 3.52 -0.10 0.06", "O 156 (Zn4) 3.53 -0.01 -0.06", "O 77 (In3Zn) 3.55 0.13 -0.20", "Zn 42 (4 O) 3.59 -0.38 -0.06", "O 143 (InZn3) 3.63 -0.31 -0.03", "In 6 (6 O) 3.74 -0.07 0.09", "O 73 (In2Zn2) 3.84 -0.45 -0.17", "Ga 28 (4 O) 3.85 0.04 -0.01"]}, "initial-state_shifts_in_r²SCAN_of_the_cell's_89_O": {"mean_change_from_the_perfect_film_of_the_13_within_4_Å_eV": 0.01, "greatest_eV": {"here": 0.96, "at_the_same_sites_in_the_perfect_film": 0.72}, "number_over_+0.8_eV": {"here": 1, "at_the_same_sites_in_the_perfect_film": 0}}, "mean_seconds_for_one_hole_on_16_vCPUs,_with_the_last_two_starting_from_r²SCAN's_orbitals": {"the start in PBEsol": 262, "r²SCAN": 414, "LAK": 490, "HSE06": 2517}, "run_times": ["r²SCAN ground state, with core levels and field gradients, in VASP, 2 runs (161 to 162 atoms): 443 to 559 s each on 16 vCPUs (AMD EPYC).", "single points with a core hole in r²SCAN, then LAK, then HSE06, in VASP, 3 runs (161 atoms): 2,901 to 4,087 s each on 16 vCPUs (AMD EPYC, Intel Xeon).", "LAK ground state, with core levels and field gradients, in VASP (161 atoms): 591 s on 16 vCPUs (AMD EPYC).", "HSE06 ground state, with core levels and field gradients, in VASP (161 atoms): 2,861 s on 16 vCPUs (AMD EPYC)."]}